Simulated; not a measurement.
{"formula": "Ag3P11", "space_group": "Cm", "property": "point defect", "of": {"defect": "S on P's site", "site": ["P", "2a", 0.8104, 0, 0.0399]}, "method": {"name": "HSE06 supercell at one k-point, with the atoms held where r²SCAN left them after a search in PBEsol, and corrected for its size", "program": "VASP 6.6.1, with our DFT code for the band gap and the permittivities, and pydefect 0.10.1 for the correction"}, "notes": ["Only the nearest neighbours are listed, so longer bonds may be left out."], "structure": {"cell": {"a": 13.049, "b": 7.587, "c": 6.637, "beta": 118.92}, "sites": [["Ag", "2a", 0, 0, 0], ["Ag", "2a", 0.2921, 0, 0.0269], ["Ag", "2a", 0.589, 0, 0.7982], ["P", "2a", 0.0832, 0, 0.7245], ["P", "2a", 0.4917, 0, 0.0485], ["P", "2a", 0.8104, 0, 0.0399], ["P", "4b", 0.0209, 0.2443, 0.5272], ["P", "4b", 0.0802, 0.2713, 0.2622], ["P", "4b", 0.2627, 0.3507, 0.498], ["P", "4b", 0.3333, 0.2775, 0.2676]], "relaxed_in": "r²SCAN", "starting_structure": "a measured one from the Crystallography Open Database"}, "values": {"host_band_gap_eV": 1.45, "stable_charges": [1, -1], "further_charges_may_be_stable": true, "transition_levels": [{"charges": "+1/-1", "above_valence_band_eV": 1.03, "below_conduction_band_eV": 0.41}]}, "ground_state": {"method": "r²SCAN", "program": "our DFT code", "energy_above_hull_meV_per_atom": 0, "magnetic_order": "none"}, "notes_on_the_results": {"notes": ["Charges from +1 to −1 were calculated, in a supercell of 56 atoms whose images lie 10.1 Å apart. There, at one mean-value k-point, away from Γ, VASP relaxed 13 defect structures with PBEsol, and then, with r²SCAN, the best at each charge that the defect held. A relaxation stops, often at its first step in the second functional, once it is predicted to gain under 4 meV more in the first or 8 meV in the second, and that gain is counted. One that runs out of steps may have up to 50 meV left. The size correction (after Kumagai and Oba) uses a static permittivity of 10.5 to 11.4 by axis. Of three sites it is on the one that is lowest at a charge of +1, by 0.18 and 0.73 eV in PBEsol. Its other charges were started only there, and on another site its levels may differ. Of the seven sites that P has, only three were calculated.", "VASP then ran HSE06 on three of the defect's structures and on the perfect cell, with the atoms held. Those are the states that were stable in r²SCAN or might become so, and the hybrid hasn't tested any other charge. The valence-band top is the perfect cell's highest level, moved by r²SCAN's step from its k-point to the true top, and the gap of 1.4 eV is HSE06's by our DFT code.", "As the Fermi level rises through the gap, the defect's charge goes from +1 to −1. (+1/−1) lies 1.03 eV above the valence-band top and 0.41 eV below the conduction-band bottom. It takes more than one electron at once, but there the charge 0 lies 0.04 eV higher, so near that a negative U isn't shown.", "Counting from the valence-band top, the study from r²SCAN's energies, in the same gap, has (+1/0) at 0.94 eV; (0/−1) at 0.96 eV.", "At a charge of +1, it has 2 P at 2.14 Å, where P had 2 P at 2.19 Å and 2 Ag at 2.54 to 2.61 Å (of which 2 Ag are now 2.78 to 3.42 Å away), and one Ag atom has moved 0.7 Å away from the defect's site. At a charge of −1, it has 1 P at 2.06 Å and 2 Ag at 2.60 to 2.78 Å, where P had 2 P at 2.19 Å and 2 Ag at 2.54 to 2.61 Å (of which 1 P is now 3.34 Å away), and one P atom has moved 0.9 Å away from the defect's site.", "The remaining notes are on the crystal's structure and ground state.", "At its size, the gap in r²SCAN is typically 20 to 40% too narrow, by our tests, and can be under half the real one."], "on_the_method": {"known_error": "Twenty donors' levels were 0.13 eV from measured ones on average, but the eight deeper than 0.1 eV were 0.3 off and the worst 1.2."}}, "run_times": {"this_property": ["Our DFT code, r²SCAN single point (14 atoms, 30 k-points): 5 s on 4 vCPUs (AMD EPYC).", "Our DFT code, HSE06 single point with band energies (14 atoms, 48 k-points, bands at 2 k-points): 5.2 min on 16 vCPUs (Intel Xeon).", "Our DFT code, r²SCAN single point with band energies (14 atoms, 75 k-points, bands at 4 k-points): 10 s on 4 vCPUs (AMD EPYC).", "Our DFT code, r²SCAN DFPT Γ-point phonons, permittivity and Born charges with their ground state (14 atoms, 75 k-points, further k-points of its own for the field's response): 99 s on 16 vCPUs (AMD EPYC).", "pydefect, finite-size charge corrections, 14 runs: 2 to 3 s each on 4 vCPUs (AMD EPYC), summing to 33 s.", "Its runs, timed or not, include those on the perfect crystal, and the semilocal search for the defect's structures."]}}